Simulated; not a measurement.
{"material": "amorphous Si₃N₄", "defect": "Be in place of Si", "method": "These results are calculated by density functional theory, in the hybrid HSE06 unless a key names another functional. The film is modelled by 6 periodic cells, with no surface, which were chosen from 32 for a low energy, a wide gap and few dangling bonds. First learned NEP potentials quenched them from the melt at about 20 K/ps and a chosen density, with springs against gas molecules, and the learned PET-MAD-S 1.6 annealed those. r²SCAN then aged each by keeping whichever of over 100 local disturbances lowered it, and r²SCAN+rVV10 relaxed it to zero stress. Plain r²SCAN then relaxed its atoms once more. Each site is a random Si atom of a cell. The film only relaxes about the defect, and isn't melted or annealed with it, so an impurity that was there during growth may be bonded otherwise. Our plane-wave PAW DFT code relaxed each charge at fixed volume and spin, first in r²SCAN (500 eV) from distorted starts and from the neighbouring charges' structures, and then in HSE06 (450 eV) from the best of those, at Γ. Spin–orbit coupling and zero-point motion are left out. Charged cells have Kumagai and Oba's correction, and vertical levels that of Gake et al., both in our own code, with the film's dielectric constants from perturbation theory in r²SCAN, at Γ in one to three of its cells.", "known_error": "In our tests, mostly on vacancies, H and main-group guests in oxides and nitrides, a site's thermodynamic level in HSE06 moved by 0.05 eV in VASP at the same structures (root mean square), by 0.2 in a cell four times as large, and by 0.2 with 60% more starts, which moved a mean of six sites by 0.1. Most hardly moved, and a few by 1 eV or more. Those starts moved HSE06's vertical levels by 0.4 eV, and formation energies in both HSE06 and r²SCAN by 0.2, apart from two sites in Si₃N₄. Where we compared them, HSE06's gaps of such cells lay from about 1.5 eV under measured ones (SiO₂ and AlN) to about 1 over (Nb₂O₅), so whether a level near an edge is in a real film's gap isn't settled.", "check_against_measurements": "We found no measured level of an identified defect in an amorphous nitride. In HSE06, eleven vertical levels in amorphous oxides were 0.9 eV from measured absorption, photoemission and detrapping energies (root mean square), which misses our bar of 0.6, though an absorption also has the attraction that these leave out. The error in a change was 1.2 eV, against 2.1 for predicting none. HSE06's thermodynamic levels in two silicate glasses failed against redox potentials in melts: under 80% of pairs were in order, and changes were worse than predicting none. A melt compensates each charge and these cells don't, and the errors follow the defect's charge, by about 1 eV for each unit.", "definitions": "A level is the Fermi level at which two relaxed charges are equal in energy, whatever barrier lies between them. A vertical level keeps the atoms of its first charge, and has no attraction between electron and hole. Each method's edges are its own highest filled and lowest empty levels of the same cell with nothing added. They can be tail states, and they and the film's own traps can lie on the miscoordinated atoms that a fast quench leaves. U is the level at which a charge gains an electron less that at which it loses one. It is given only at sites where every carrier is on or beside the defect, and the spin on the Be changes in both steps with no bond between anions made or broken, so its mean needn't be the difference of the mean levels. A carrier counts as spread if under about half of it lies in a sphere of 15 atoms' volume. So small a cell can't hold a shallow, hydrogen-like state. A state with no unpaired electron is spin-restricted. Each method has its own state of each charge, which is the lowest that it found, except that one with a spread carrier has to be 0.7 eV lower to count, and one with a carrier trapped elsewhere 0.5 eV. Charges that weren't tried can be lower, as the film itself can trap further carriers. A bond is any contact within 0.45 Å of the covalent radii's sum that no third atom bridges at over 80°. Formation energies have the Fermi level at the method's own valence edge, and exchange atoms with hcp Be and Si. They leave out what the glass itself gained, where undoing the defect shows a gain. If the Be held all the change, its formal valence would be the charge plus 4.", "charges_tried": ["0", "−1", "−2"], "sites": 6, "levels": [{"charges": "0/−1", "above_valence_edge_in_hse06_ev": {"mean": 1.31, "standard_deviation": 0.89, "sites": 6}, "below_conduction_edge_in_hse06_ev": {"mean": 2.9, "standard_deviation": 0.7, "sites": 6}, "above_valence_edge_by_site_in_hse06_ev": [2.14, 2.58, 0.56, 1.41, 0.6, 0.59], "above_valence_edge_where_all_carriers_are_on_or_beside_the_defect_in_hse06_ev": {"mean": 1.67, "standard_deviation": 0.89, "sites": 4}, "above_valence_edge_in_r2scan_ev": {"mean": 0.59, "standard_deviation": 0.7, "sites": 6}, "notes_on_hse06": ["At 4 of the 6 sites the spin changes on the atoms beside the Be, and hardly on the Be itself.", "At 2 of the 6 sites a carrier lies mainly on the film's atoms beyond the defect's first neighbours at charge 0, in a trap that the film has anyway or that the defect made."]}, {"charges": "−1/−2", "above_valence_edge_in_hse06_ev": {"mean": 1.13, "standard_deviation": 0.36, "sites": 6}, "below_conduction_edge_in_hse06_ev": {"mean": 3.08, "standard_deviation": 0.23, "sites": 6}, "above_valence_edge_by_site_in_hse06_ev": [1.34, 1.76, 0.91, 0.77, 1.01, 0.96], "above_valence_edge_in_r2scan_ev": {"mean": 0.68, "standard_deviation": 0.31, "sites": 6}, "notes_on_hse06": ["At all 6 sites the spin changes on the atoms beside the Be, and hardly on the Be itself."]}, {"charges": "0/−2", "above_valence_edge_in_hse06_ev": {"mean": 1.22, "standard_deviation": 0.6, "sites": 6}, "below_conduction_edge_in_hse06_ev": {"mean": 2.99, "standard_deviation": 0.42, "sites": 6}, "above_valence_edge_by_site_in_hse06_ev": [1.74, 2.17, 0.74, 1.09, 0.8, 0.78], "above_valence_edge_where_all_carriers_are_on_or_beside_the_defect_in_hse06_ev": {"mean": 1.43, "standard_deviation": 0.64, "sites": 4}, "above_valence_edge_in_r2scan_ev": {"mean": 0.64, "standard_deviation": 0.5, "sites": 6}, "notes_on_hse06": ["At 2 of the 6 sites a carrier lies mainly on the film's atoms beyond the defect's first neighbours at charge 0, in a trap that the film has anyway or that the defect made."]}], "vertical_levels": [{"from_charge": "−1", "to_charge": "−2", "above_valence_edge_in_hse06_ev": {"mean": 2.33, "standard_deviation": 0.71, "sites": 6}, "below_conduction_edge_in_hse06_ev": {"mean": 1.88, "standard_deviation": 0.53, "sites": 6}, "above_valence_edge_by_site_in_hse06_ev": [3.29, 3.19, 1.85, 1.76, 1.96, 1.95]}, {"from_charge": "−2", "to_charge": "−1", "above_valence_edge_in_hse06_ev": {"mean": 0.66, "standard_deviation": 0.14, "sites": 2}, "below_conduction_edge_in_hse06_ev": {"mean": 3.8, "standard_deviation": 0.11, "sites": 2}, "above_valence_edge_by_site_in_hse06_ev": [0.55, 0.76, null, null, null, null], "notes_on_hse06": ["At 4 of the 6 sites there is no value, as a carrier lay away from the defect, the orbital nearest the gap wasn't the defect's, the changed state wasn't found on it, or a calculation failed. The mean leaves such sites out."]}], "states_in_hse06": [{"charge": "0", "sites_by_where_its_carriers_lie": {"on or beside the defect": 4, "some trapped elsewhere in the film": 2}, "sites_where_it_is_the_lowest_of_the_charges_tried_somewhere_in_the_gap": 6, "sites_by_unpaired_electrons": {"0": 4, "2": 2}, "sites_by_element_with_most_spin": {"N": 2}, "sites_with_a_new_bond_between_anions": {"N–N": 4}, "the_guests_spin_and_bonds_are_of": "the 4 of these sites with no carrier elsewhere", "bonds_of_the_added_Be": {"N": {"mean_number": 3.2, "mean_length_angstrom": 1.67}}, "formation_energy_in_r2scan_ev": {"mean": 2.31, "standard_deviation": 0.73, "sites": 6}}, {"charge": "−1", "sites_by_where_its_carriers_lie": {"on or beside the defect": 6}, "sites_where_it_is_the_lowest_of_the_charges_tried_somewhere_in_the_gap": 3, "sites_by_unpaired_electrons": {"1": 6}, "sites_by_element_with_most_spin": {"N": 6}, "spin_on_the_added_Be_where_the_state_has_unpaired_electrons": {"mean": 0.0, "standard_deviation": 0.0, "sites": 6}, "bonds_of_the_added_Be": {"N": {"mean_number": 3.8, "mean_length_angstrom": 1.75}}, "formation_energy_in_r2scan_ev": {"mean": 2.91, "standard_deviation": 0.35, "sites": 6}}, {"charge": "−2", "sites_where_it_is_the_lowest_of_the_charges_tried_somewhere_in_the_gap": 6, "sites_by_unpaired_electrons": {"0": 6}, "bonds_of_the_added_Be": {"N": {"mean_number": 3.8, "mean_length_angstrom": 1.75}}, "formation_energy_in_r2scan_ev": {"mean": 3.59, "standard_deviation": 0.55, "sites": 6}}], "film": {"cells": 6, "atoms_in_a_cell": {"N": 64, "Si": 48}, "atoms_of_all_its_cells_by_number_of_bonds_in_r2scan": {"N": {"2": 9, "3": 355, "4": 20}, "Si": {"4": 277, "5": 11}}, "density_in_r2scan_rvv10_g_per_cm3": 3.07, "static_dielectric_constant_in_r2scan": 8.51, "electronic_dielectric_constant_in_r2scan": 4.21, "gap_in_hse06_ev": 4.21, "gap_in_r2scan_ev": 3.29, "cells_found_to_trap_one_hole_stably_with_nothing_added_in_hse06": "6 of 6", "level_of_that_hole_above_valence_edge_in_hse06_ev": {"mean": 0.37, "standard_deviation": 0.08, "sites": 6}, "cells_found_to_trap_one_electron_stably_with_nothing_added_in_hse06": "6 of 6", "level_of_that_electron_above_valence_edge_in_hse06_ev": {"mean": 3.05, "standard_deviation": 0.23, "sites": 6}}, "run_times": ["a batch of r²SCAN relaxations in our DFT code, 59 runs (112 atoms): 10 to 482 s each on 16 vCPUs (AMD EPYC).", "a batch of HSE06 relaxations in our DFT code, 38 runs (112 atoms): 22 to 494 s each on 16 vCPUs (AMD EPYC).", "a batch of HSE06 single points in our DFT code, 6 runs (112 atoms): 24 to 79 s each on 16 vCPUs (AMD EPYC)."]}